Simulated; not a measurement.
{"formula": "Li2CaThTe4", "space_group": "P2/m", "property": "relaxed structure and formation energy", "method": {"name": "r²SCAN+rVV10", "program": "our DFT code"}, "notes": ["A learned potential took the relaxation's first steps, and DFT finished it. No distortion of lower symmetry was looked for, except any that an order of spins or orbitals brings, so the crystal may be unstable against one.", "The values with spin–orbit coupling rest on a further run, with no atom moved. All the others leave it out. In our tests on ThN and ThTe, the coupling raised the formation energy by 0.01 eV per atom in our DFT code, but by 0.06 and 0.03 in VASP.", "The hull is built from a list of measured and predicted phases of these elements, in the same method. Most of those were relaxed by a learned potential and then loosely by DFT, which in a few left the potential's cell as it was.", "In our tests the cohesive energies of Th to Cm missed by up to 1 eV per atom.", "A label such as Li1 counts that element's sites, in the structure's order.", "The formation energy is relative to bcc Li, fcc Ca, fcc Th and trigonal Te.", "Our list of phases has no other structure of this formula, so none was compared.", "Thorium has no stable isotope, so this crystal is radioactive.", "The gap in r²SCAN+rVV10 is typically 20 to 30% too narrow, by our tests.", "With spin–orbit coupling a gap in r²SCAN+rVV10 is usually too narrow, so it needn't be nearer the real one than the gap without."], "structure": {"cell": {"a": 7.447, "b": 4.463, "c": 7.626, "beta": 109.39}, "sites": [["Li", "1a", 0, 0, 0], ["Li", "1f", 0, 0.5, 0.5], ["Ca", "1e", 0.5, 0.5, 0], ["Th", "1g", 0.5, 0, 0.5], ["Te", "2m", 0.2422, 0, 0.7451], ["Te", "2n", 0.2389, 0.5, 0.2511]], "relaxed_in": "r²SCAN+rVV10", "before_relaxation": {"source": "a calculated one from the Alexandria database", "space_group": "P2/m", "cell": {"a": 7.476, "b": 4.488, "c": 7.669, "beta": 109.4}, "sites": [["Li", "1a", 0, 0, 0], ["Li", "1f", 0, 0.5, 0.5], ["Ca", "1e", 0.5, 0.5, 0], ["Th", "1g", 0.5, 0, 0.5], ["Te", "2m", 0.2416, 0, 0.7439], ["Te", "2n", 0.2391, 0.5, 0.2524]]}}, "values": {"formation_energy_eV_per_atom": -1.437, "energy_above_hull_meV_per_atom": 20, "cohesive_energy_eV_per_atom": 4.17, "band_gap_eV": 1.3, "gap_is_direct": true, "least_direct_gap_eV": 1.3, "density_g_per_cm3": 5.53, "volume_Å3_per_atom": 29.89, "magnetic_order": "none", "formation_energy_with_spin_orbit_eV_per_atom": -1.433, "band_gap_with_spin_orbit_eV": 1.13, "least_direct_gap_with_spin_orbit_eV": 1.13, "dimensions_of_bonding": 3, "is_polar": false, "nearest_neighbours_Å": {"Li–Te": 3.0, "Th–Te": 3.09, "Ca–Te": 3.15}, "neighbours": {"Li1": "6 Te (2 at 3.06 and 4 at 3.09 Å) [LiTe₆ octahedron, angles 87 to 93°]", "Li2": "6 Te (2 at 3.00 and 4 at 3.08 Å) [LiTe₆ octahedron]", "Ca": "6 Te (2 at 3.15 and 4 at 3.16 Å) [CaTe₆ octahedron]", "Th": "6 Te (2 at 3.09 and 4 at 3.15 Å) [ThTe₆ octahedron]", "Te1": "3 Li (1 at 3.06 and 2 at 3.08 Å), 1 Th at 3.09 Å and 2 Ca at 3.16 Å", "Te2": "3 Li (1 at 3.00 and 2 at 3.09 Å), 2 Th at 3.15 Å and 1 Ca at 3.15 Å"}, "lowest_mixture_of_other_formulas": [{"formula": "Li2Te", "space_group": "Fm-3m", "share_of_atoms": 0.375, "formation_energy_eV_per_atom": -1.178, "structure_is_from": "the Materials Project"}, {"formula": "ThTe2", "space_group": "Pnma", "share_of_atoms": 0.375, "formation_energy_eV_per_atom": -1.425, "structure_is_by_analogy": true}, {"formula": "CaTe", "space_group": "Fm-3m", "share_of_atoms": 0.25, "formation_energy_eV_per_atom": -1.927, "structure_is_from": "the Materials Project"}], "energy_above_that_mixture_meV_per_atom": 20}, "notes_on_the_results": {"notes": ["Through its 6 Te, Li1 shares edges with 6 Li, 4 Ca and 2 Th, and corners with 6 Th. Through its 6 Te, Li2 shares edges with 6 Li, 2 Ca and 4 Th, and corners with 6 Ca. Through its 6 Te, Ca shares edges with 6 Li, 2 Ca and 4 Th, and corners with 6 Li. Through its 6 Te, Th shares edges with 6 Li, 4 Ca and 2 Th, and corners with 6 Li.", "No moments survive from a start with parallel spins.", "The band gap is direct, at Γ."], "on_the_method": {"known_error": "On compounds with a large volume per atom in our tests, it missed measured formation enthalpies by 0.06 eV per atom and volumes by 1.7% on average. Its competing phases and elements may have used any of our builds. Put on one zero, their energies agreed within 0.13 meV per atom in nine of ten, but about one magnetic run in fifty ended in another state."}}, "run_times": {"relaxation_and_ground_state": ["The learned potential PET-MAD, first guess at the structure, which DFT may not use (8 atoms): 14 s on 4 vCPUs (AMD EPYC).", "Our DFT code, r²SCAN+rVV10 single point, 3 runs (8 atoms): from 12 s (32 k-points) to 24 s (45 k-points, spin-polarised) on 4 vCPUs (Intel Xeon), summing to 57 s.", "Our DFT code, r²SCAN+rVV10 relaxation (8 atoms, 45 k-points, 5 steps): 27 s on 4 vCPUs (Intel Xeon).", "Our DFT code, r²SCAN+rVV10 single point with band energies (8 atoms, 45 k-points, bands at 108 k-points): 6 s on 16 vCPUs (Intel Xeon).", "Our DFT code, r²SCAN+rVV10 single point with band energies, 2 runs (8 atoms, 45 k-points): 13 s (bands at 11 k-points) and 17 s (bands at 10 k-points) on 4 vCPUs (Intel Xeon).", "Our DFT code, r²SCAN+rVV10+SOC single point with band energies, 2 runs (8 atoms, 32 k-points): 10 s (with a search for the band edges over many further k-points) and 11 s (bands at 12 k-points) on 16 vCPUs (Intel Xeon).", "Together these used 16 vCPU-minutes."]}}